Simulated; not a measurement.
{"formula": "Sr5Ca3Si4", "space_group": "Pm", "property": "electronic permittivity and Born charges", "method": {"name": "HSE06 perturbation theory, with the ions held, on the structure from r²SCAN", "program": "dft", "known_error": "In our tests of HSE06 on 19 crystals without moments, the electronic permittivity was typically 2% from the measured one, and at worst 35% too low."}, "notes": ["The structure's stability wasn't tested in HSE06."], "caution": "Some of these results are doubtful; see the notes after them.", "structure": {"cell": {"a": 8.112, "b": 4.983, "c": 9.218, "beta": 90.7}, "sites": [["Sr", "1a", 0, 0, 0], ["Sr", "1a", 0.1273, 0, 0.3999], ["Sr", "1a", 0.4943, 0, 0.1363], ["Sr", "1b", 0.4601, 0.5, 0.4981], ["Sr", "1b", 0.9493, 0.5, 0.649], ["Ca", "1a", 0.62, 0, 0.7482], ["Ca", "1b", 0.329, 0.5, 0.894], ["Ca", "1b", 0.8246, 0.5, 0.244], ["Si", "1a", 0.2434, 0, 0.7261], ["Si", "1a", 0.7327, 0, 0.4264], ["Si", "1b", 0.2084, 0.5, 0.2074], ["Si", "1b", 0.7077, 0.5, 0.9245]], "relaxed_in": "r²SCAN", "starting_structure": "a calculated one from the Materials Project"}, "values": {"electronic_permittivity": null, "refractive_index": null, "principal_refractive_indices": null, "birefringence": null, "reflectance_below_the_gap": null, "electronic_polarisability_Å3_per_formula_unit": null, "electronic_permittivity_tensor": null, "born_charges_e": null}, "ground_state": {"method": "r²SCAN", "program": "dft", "energy_above_hull_meV_per_atom": 4, "magnetic_order": "none"}, "notes_on_the_results": {"notes": ["Those differ slightly, which adds to the error of any difference between the runs, and can by itself fail a check.", "The numbers that follow are only as calculated, and are too unsure to count as results. The response to a field didn't converge with the k-points of our usual mesh, and no finer one was run.", "Electronic permittivity ε∞, with the ions held: 10.87 along b, and from 11.11 to 11.37 in the plane of a and c, with a mean of 11.12. Well below the gap and above the vibrations, the mean gives a refractive index of 3.335, and the birefringence is 0.075.", "Born charges in e, as means over directions, with their range over an element's sites: Sr +1.59 to +2.26, Ca +1.65 to +1.77, Si −3.93 to −3.85.", "Where the gap without exact exchange is narrow or closed, as it is here, HSE06's electronic permittivity can be far off.", "The remaining notes are on the crystal's structure and ground state.", "At its size, the gap in r²SCAN is typically 20 to 40% too narrow, by our tests, and can be under half the real one."]}, "run_times": {"this_property": ["HSE06 single point (12 atoms, 24 k-points): 20 s on 16 vCPUs (AMD EPYC).", "HSE06 DFPT permittivity and Born charges with their ground state (12 atoms, 24 k-points): 23 min on 32 vCPUs (Intel Xeon).", "r²SCAN DFPT permittivity and Born charges with their ground state (12 atoms, 24 k-points): 39 s on 16 vCPUs (AMD EPYC).", "r²SCAN DFPT permittivity and Born charges with their ground state (12 atoms, 96 k-points, further k-points of its own for the field's response): 94 s on 16 vCPUs (AMD EPYC).", "Together these used 13 vCPU-hours."]}}